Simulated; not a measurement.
{"formula": "LaPt4Bi", "space_group": "F-43m", "property": "orbital make-up of the electronic states", "method": {"name": "r²SCAN, with Löwdin's projections of the states", "program": "our DFT code", "known_error": "In our tests on 61 crystals, our DFT code and VASP agreed within 0.05 eV on a centre and 1 point on a share nine times in ten, but another choice of orbitals often changes a share by 10 to 60% of itself, and typically moves a centre by 0.1 eV, or by 0.3 for an early metal's d and 0.7 for a metal's p."}, "notes": ["Our DFT code projects the states on free atoms' orbitals, made orthogonal by Löwdin's method, and our own script averages over energy, so counts and shares are approximate.", "A shell's centre is the mean energy of the middle 80% of its filled states, over all its element's atoms, and its marks are the means around their 10% and 90% points. Its count includes its share of the bonds, so a formally empty shell has one too.", "Energies are from the Fermi level, and states are counted down to −12 eV, or −17 for La 5d, Bi 6s and Bi 6p. A shell may have gaps between its marks, so its centre is a mean and needn't be a level. Weight in a distant band can pull a mark far out, and the centre too.", "Densities of states are of both spins, and are converged to about 5%, except beside narrow peaks and in dips. Those at the Fermi level are averaged over about 0.1 eV, so beside a steep edge they take in its tail.", "The rest of the states lies in shells that aren't named, such as most elements' outer s, or in no orbital, as between the atoms. Most metals' empty p shells aren't projected on, so their neighbours' counts and shares take in part of that weight.", "The d shell of La is wide enough to take in part of the neighbours' states, so its weight in the filled states and at the Fermi level can be too high.", "The f shell of La is empty in the free atom, so its count is mixed in from other states, and its weight in the filled states and at the Fermi level depends much on the projection.", "These states are calculated without spin–orbit coupling, which would split Bi 6p and Pt 5d."], "caution": "The crystal's structure or ground state is in some doubt; see the notes after the results.", "values": {"filled_shells": {"La 5d": {"electrons_per_atom": 2.2, "centre_eV": -3.77, "lower_mark_eV": -7.6, "upper_mark_eV": -0.9}, "La 4f": {"electrons_per_atom": 0.3, "centre_eV": -2.32, "lower_mark_eV": -5.1, "upper_mark_eV": -0.5}, "Pt 5d": {"electrons_per_atom": 8.9, "centre_eV": -3.47, "lower_mark_eV": -5.6, "upper_mark_eV": -1.5}, "Bi 6s": {"electrons_per_atom": 1.8, "centre_eV": -11.29, "lower_mark_eV": -12.2, "upper_mark_eV": -3.9}, "Bi 6p": {"electrons_per_atom": 2.9, "centre_eV": -3.85, "lower_mark_eV": -6.3, "upper_mark_eV": -0.5}}, "states_at_the_fermi_level_per_eV_per_atom": 0.39, "mean_states_per_eV_per_atom_in_ranges_from_the_fermi_level": {"−1.5 to 0 eV": 0.53, "−0.3 to 0 eV": 0.24, "0 to 0.3 eV": 1.13, "0 to 1.5 eV": 0.49}, "shares_at_the_fermi_level_percent": {"Pt 5d": 51, "Bi 6p": 22, "La 5d": 11, "La 4f": 2, "Bi 6s": 1, "the rest": 13}, "states_at_the_fermi_level_per_eV_per_atom_of_its_element": {"La 5d": 0.25, "La 4f": 0.047, "Pt 5d": 0.3, "Bi 6s": 0.022, "Bi 6p": 0.51}}, "structure": {"cell": {"a": 7.772}, "sites": [["La", "4a", 0, 0, 0], ["Pt", "16e", 0.6247, 0.6247, 0.6247], ["Bi", "4c", 0.25, 0.25, 0.25]], "relaxed_in": "r²SCAN", "starting_structure": "a calculated one from the Alexandria database"}, "ground_state": {"method": "r²SCAN", "program": "our DFT code", "energy_above_hull_meV_per_atom": 94, "magnetic_order": "none"}, "notes_on_the_results": {"notes": ["Within 1.5 eV of the Fermi level the density of states, per eV and atom and averaged over about 0.1 eV, is highest (1.36) at +0.25 eV. It stays above half of that from +0.03 to +0.42 eV. Within 1.5 eV of the Fermi level it is lowest (0.047) at +1.20 eV.", "The remaining notes are on the crystal's structure and ground state.", "Spin–orbit coupling takes the ground state's density of states at the Fermi level from 0.39 to 0.57 per eV per atom. So large a change may come from a sharp peak, and is then unreliable."]}, "run_times": {"this_property": ["Our DFT code, r²SCAN single point with density of states (6 atoms, 8×8×8 k-mesh, 15×15×15 k-mesh for the density of states): 65 s on 4 vCPUs (Intel Xeon)."]}}